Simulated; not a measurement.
{"formula": "ZnInAlO4", "space_group": "Cmcm", "property": "point defect", "of": {"defect": "Sn on In's site"}, "method": {"name": "HSE06 supercell at one k-point, with the atoms held where r²SCAN left them after a search in PBEsol, and corrected for its size", "program": "VASP 6.6.1, with our DFT code for the band gap and the permittivities, and pydefect 0.10.1 for the correction", "known_error": "Twenty donors' levels were 0.13 eV from measured ones on average, but the eight deeper than 0.1 eV were 0.3 off and the worst 1.2."}, "notes": ["Charges from +1 to −1 were calculated, in a supercell of 84 atoms whose images lie 9.7 Å apart. There, at one mean-value k-point, away from Γ, VASP relaxed eleven defect structures with PBEsol, and then, with r²SCAN, the best at each charge that the defect held. A relaxation stops, often at its first step in the second functional, once it is predicted to gain under 4 meV more in the first or 8 meV in the second, and that gain is counted. One that runs out of steps may have up to 50 meV left. The size correction (after Kumagai and Oba) uses a static permittivity of 8.0 to 18.5 by axis.", "Only the nearest neighbours are listed, so longer bonds may be left out.", "The remaining notes are on the crystal's structure and ground state.", "The gap of an oxide of Zn, Cd, In or tetravalent Sn in r²SCAN is often half the real one."], "caution": "Some of these results are doubtful; see the notes after them.", "structure": {"cell": {"a": 5.771, "b": 8.797, "c": 6.348}, "sites": [["Zn", "4c", 0, 0.3353, 0.25], ["In", "4a", 0, 0, 0], ["Al", "4c", 0, 0.6494, 0.25], ["O", "8f", 0, 0.2409, 0.5213], ["O", "8g", 0.2355, 0.5143, 0.25]], "relaxed_in": "r²SCAN", "starting_structure": "a calculated one from the Alexandria database"}, "values": {"host_band_gap_eV": 3.33, "stable_charges": [1, 0], "transition_levels": [{"charges": "+1/0", "above_valence_band_eV": 3.3, "below_conduction_band_eV": 0.03, "kind": "shallow donor"}]}, "ground_state": {"method": "r²SCAN", "program": "our DFT code", "energy_above_hull_meV_per_atom": 92, "magnetic_order": "none"}, "notes_on_the_results": {"notes": ["VASP then ran HSE06 on two of the defect's structures and on the perfect cell, with the atoms held. Those are the states that were stable in r²SCAN or might become so, and the hybrid hasn't tested any other charge. The valence-band top is the perfect cell's highest level, moved by r²SCAN's step from its k-point to the true top, and the gap of 3.3 eV is HSE06's by our DFT code.", "As the Fermi level rises through the gap, the defect's charge goes from +1 to 0. (+1/0) is shallow: no deeper state of its electron was found, and a hydrogen-like model with a calculated band mass of 0.29 free-electron masses binds it by roughly 0.034 eV. No negative state was found to be stable in the gap.", "Counting from the valence-band top, the study from r²SCAN's energies, in the same gap, has (+1/0) shallow, about 0.034 eV from the conduction-band bottom by a hydrogen-like model.", "At a charge of +1, it has 6 O at 2.06 to 2.12 Å, where In had 6 O at 2.12 to 2.21 Å.", "In HSE06 some of the charge is in a band at a charge of 0, so that state is left out.", "At a charge of −1 the extra electrons spread widely from each of the search's usual starting structures that settled in PBEsol, whose conduction band lies too low. So four distorted starting structures were relaxed again at a k-point where that band lies 0.95 eV higher. The lowest structure that kept those electrons localised was relaxed in r²SCAN at the usual k-point, and kept them there too.", "These further numbers aren't settled. A state at a charge of 0 isn't counted, since some of the charge is in a band. If it is counted, then by HSE06's own states, at +1 and 0, (+1/0) lies 0.43 eV inside the conduction band. The energy of so spread an electron depends on the cell. At its one k-point, the perfect crystal's lowest empty level lies 0.84 eV above the conduction-band bottom, and the electron gains up to 0.14 eV by exchange with itself.", "A shallow level's depth isn't the hybrid's own, since the model takes its mass and permittivity from the study in r²SCAN. HSE06 often makes so wide a gap too narrow, by a few tenths of an eV or, in the widest, by over 2 eV, so levels may lie further from one edge or both than is given, and one just inside the true gap may be missed."]}, "run_times": {"this_property": ["Our DFT code, r²SCAN single point (14 atoms, 60 k-points): 17 s on 4 vCPUs (Intel Xeon).", "Our DFT code, HSE06 single point (14 atoms, 64 k-points): 25 s on 16 vCPUs (AMD EPYC).", "Our DFT code, r²SCAN single point with band energies (14 atoms, 180 k-points, bands at 4 k-points): 10 s on 4 vCPUs (Intel Xeon 6975P-C).", "Our DFT code, r²SCAN DFPT Γ-point phonons, permittivity and Born charges with their ground state (14 atoms, 90 k-points, further k-points of its own for the field's response): 3.3 min on 4 vCPUs (Intel Xeon Platinum 8375C).", "pydefect, finite-size charge corrections, 15 runs: 2 to 4 s each on 4 vCPUs (AMD EPYC), summing to 35 s.", "Its runs, timed or not, include those on the perfect crystal, and the semilocal search for the defect's structures."]}}